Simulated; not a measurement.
{"formula": "Zr4NiCu", "space_group": "I422", "property": "relaxed structure and formation energy", "method": {"name": "r²SCAN", "program": "dft", "known_error": "On alloys and other crystals with few anions or none in our tests, it missed measured formation enthalpies by 0.05 eV per atom and volumes by 1.5% on average. Its competing phases and elements may have used any of our builds. Put on one zero, their energies agreed within 0.13 meV per atom in nine of ten, but about one magnetic run in fifty ended in another state."}, "notes": ["A learned potential took the relaxation's first steps, and DFT finished it. No distortion of lower symmetry was looked for, except any that an order of spins or orbitals brings, so the crystal may be unstable against one.", "The hull is built from a list of measured and predicted phases of these elements, in the same method. Most of those were relaxed by a learned potential and then loosely by DFT, which in a few left the potential's cell as it was.", "In our tests the cohesive energies of 22 transition metals missed by 0.4 eV per atom on average, and a compound carries its elements' errors in proportion.", "The states at the Fermi level are averaged over about 0.1 eV.", "The formation energy is relative to ω-Zr (lower in r²SCAN than its usual form), ferromagnetic fcc Ni and fcc Cu.", "The relaxed crystal is itself among the listed phases, one from the Materials Project."], "structure": {"cell": {"a": 6.568, "c": 5.185}, "sites": [["Zr", "8j", 0.3388, 0.8388, 0.25], ["Ni", "2a", 0, 0, 0], ["Cu", "2b", 0, 0, 0.5]], "relaxed_in": "r²SCAN", "before_relaxation": {"source": "a calculated one from the Materials Project", "space_group": "I422", "cell": {"a": 6.59, "c": 5.208}, "sites": [["Zr", "8j", 0.3388, 0.8388, 0.25], ["Ni", "2a", 0, 0, 0], ["Cu", "2b", 0, 0, 0.5]]}}, "values": {"formation_energy_eV_per_atom": -0.202, "energy_above_hull_meV_per_atom": 15, "cohesive_energy_eV_per_atom": 5.42, "band_gap_eV": 0.0, "states_at_fermi_level_per_eV_per_atom": 0.93, "unenhanced_sommerfeld_coefficient_mJ_per_K2_per_mol_of_atoms": 2.18, "density_g_per_cm3": 7.23, "volume_Å3_per_atom": 18.64, "magnetic_order": "none", "dimensions_of_bonding": 3, "is_polar": false, "nearest_neighbours_Å": {"Ni–Cu": 2.59, "Zr–Ni": 2.78}, "neighbours": {"Zr": "2 Ni at 2.78 Å, 2 Cu at 2.78 Å and 11 Zr at 3.00 to 3.48 Å", "Ni": "2 Cu at 2.59 Å and 8 Zr at 2.78 Å", "Cu": "2 Ni at 2.59 Å and 8 Zr at 2.78 Å"}, "lowest_mixture_of_other_formulas": [{"formula": "Zr2Cu", "space_group": "I4/mmm", "share_of_atoms": 0.5, "formation_energy_eV_per_atom": -0.128, "structure_is_from": "the Materials Project"}, {"formula": "Zr2Ni", "space_group": "I4/mcm", "share_of_atoms": 0.5, "formation_energy_eV_per_atom": -0.305, "structure_is_from": "the Materials Project"}], "energy_above_that_mixture_meV_per_atom": 15}, "notes_on_the_results": {"notes": ["Another structure of this formula, one from Alexandria in space group P4/mcc, lies 8 meV per atom below the crystal. That structure has a formation energy of −0.210 eV per atom and 18.6 Å³ per atom, and is listed with 12 atoms in its primitive cell. On its own mesh of k-points, that structure's gap is zero in r²SCAN.", "No lower state came from starting with parallel or opposed spins."]}, "run_times": {"relaxation_and_ground_state": ["The learned potential PET-OMat, first guess at the structure, which DFT may not use (6 atoms): 13 s on 4 vCPUs (AMD EPYC).", "r²SCAN single point, 17 runs: from 6 s (6 atoms, 7×7×7 k-mesh, spin-polarised, light settings) to 54 s (12 atoms, 160 k-points, spin-polarised, light settings) on 4 vCPUs, summing to 6.7 min.", "r²SCAN relaxation (6 atoms, 320 k-points, 6 steps): 28 s on 4 vCPUs (Intel Xeon Platinum 8375C).", "r²SCAN single point with band energies (6 atoms, 360 k-points, bands at 216 k-points): 33 s on 4 vCPUs (Intel Xeon Platinum 8488C).", "Together these used 32 vCPU-minutes."]}}